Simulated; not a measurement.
{"formula": "AgScO2", "space_group": "R-3m", "property": "point defect", "of": {"defect": "interstitial Sc"}, "method": {"name": "r²SCAN supercell at one k-point, searched from several starting structures in PBEsol, relaxed in VASP, given its energies by single points in our DFT code, corrected for its size, and set against HSE06's band edges", "program": "VASP 6.6.1 for the supercells' structures, with our DFT code for their energies, our DFT code for the band edges and the permittivity, and pydefect 0.10.1 for the correction", "known_error": "This sort of defect wasn't checked systematically, but donors' levels deeper than 0.1 eV were 0.4 eV from measured ones on average, and anion vacancies' 0.6 eV; formation energies were 0.5 eV off for Schottky and Frenkel pairs, nearly all in halides, and a like calculation of neutral oxygen vacancies was 0.8 eV off. All those tests but the oxygen vacancies' had VASP's energies for the supercells, and not our DFT code's. The cells weren't relaxed again in our DFT code, which would usually change the energies only slightly. A capture's relaxation and emission peak are more sensitive to that."}, "notes": ["Charges from +3 to −3 were calculated, in a supercell of 64 atoms whose images lie 9.7 Å apart. There, at one mean-value k-point, away from Γ, VASP relaxed 20 defect structures with PBEsol, and then, with r²SCAN, the best at each charge that the defect held. A relaxation stops, often at its first step in the second functional, once it is predicted to gain under 4 meV more in the first or 8 meV in the second, and that gain is counted. One that runs out of steps may have up to 50 meV left. The size correction (after Kumagai and Oba) uses a static permittivity of 8.4 to 14.1 by axis.", "Where Sc has a partly filled d or f shell, its levels are less sure, since r²SCAN misplaces such a shell.", "The remaining notes are on the crystal's structure and ground state.", "r²SCAN puts Cu's and Ag's filled d levels too high, so such a compound's gap is typically 0.8 to 1.5 eV too narrow, and can close."], "values": {"host_band_gap_eV": 3.51, "stable_charges": null, "transition_levels": [{"charges": "+3/+2", "above_valence_band_eV": 2.16, "below_conduction_band_eV": 1.35}, {"charges": "+2/+1", "above_valence_band_eV": 2.29, "below_conduction_band_eV": 1.22}, {"charges": "+1/0", "above_valence_band_eV": null, "below_conduction_band_eV": null}, {"charges": "0/-1", "above_valence_band_eV": null, "below_conduction_band_eV": null}, {"charges": "-1/-3", "above_valence_band_eV": null, "below_conduction_band_eV": null}], "formation_energy_with_fermi_level_at_valence_band_top_eV": {"+3": 2.08, "+2": 4.24, "+1": 6.54, "0": 9.38, "-1": 12.25, "-2": 15.5, "-3": 18.75}, "formation_energy_with_fermi_level_in_mid_gap_eV": 7.35, "growth_for_these_energies": {"chemical_potentials_from_elements_at_0_K_eV": {"Sc": -8.6}, "in_equilibrium_with": ["elemental Ag", "solid Sc₂O₃ from the Materials Project"]}, "unpaired_electrons": {"+3": 0, "+2": 1, "+1": 0, "0": 1, "-1": 0, "-3": 0}, "capture_of_a_carrier": {"charge_before": 2, "captures": "hole", "zero_phonon_line_eV": 2.16, "relaxation_energy_eV": 0.56, "mean_phonon_energy_meV": 45, "huang_rhys_factor": null, "classical_barrier_to_nonradiative_capture_eV": null, "emission_peak_if_radiative_eV": 1.6, "emission_width_at_300_K_eV": 0.45}}, "structure": {"cell": {"a": 3.204, "c": 18.604}, "sites": [["Ag", "3a", 0, 0, 0], ["Sc", "3b", 0, 0, 0.5], ["O", "6c", 0, 0, 0.1116]], "relaxed_in": "r²SCAN", "starting_structure": "a calculated one from the Materials Project"}, "ground_state": {"method": "r²SCAN", "program": "our DFT code", "energy_above_hull_meV_per_atom": 0, "magnetic_order": "none"}, "notes_on_the_results": {"notes": ["Aligned by the mean electrostatic potential, HSE06's valence-band top lies 0.61 eV below r²SCAN's, and its conduction-band bottom 0.39 eV above r²SCAN's, whose gap is 2.51 eV with the supercell's settings. Unless it is said below, a deep level stays put while those edges move, so its depth changes by that edge's shift.", "The formation energies and levels are from single points in our DFT code with r²SCAN, at the same k-point, on the structures that VASP relaxed: the perfect cell's and the defect's at charges of +3, +2, +1, 0, −1, −2 and −3. The elements' energies are our DFT code's too, as the chemical potentials are. The structures, the spins, the orbitals that decide which states count and the relaxation that follows a capture are VASP's. So are r²SCAN's own gap and band edges above.", "A charge between −1 and −3 may be stable too.", "At a charge of +3, it has 3 O at 1.99 Å, and 3 Ag atoms have moved 0.7 Å away from it. At a charge of +2, with one unpaired electron and 48% of the atoms' spin on one Ag, one Sc and one O, it has 3 O at 1.93 to 2.02 Å, and 3 Ag atoms have moved 0.6 to 0.8 Å away from it. At a charge of +1, it has 3 O at 1.91 to 2.04 Å, and one Ag atom has moved 0.8 Å away from it. At a charge of 0, with one unpaired electron and 43% of the atoms' spin on two Ag and one Sc, it has 3 O at 1.96 to 2.05 Å, and one Sc atom has moved 0.9 Å away from it. At a charge of −1, it has 3 O at 1.97 to 2.06 Å, and one Sc atom has moved 1.0 Å away from it.", "By these energies the crystal can't form from O₂ at 1000 K and 1 bar (−1.10 eV for O), so the growth that needs the least of that gas is taken, whether or not it is the best. From its element at 0 K, whatever else that would form, it costs 8.60 eV less.", "At a charge of +2 the defect can capture a hole from the valence-band top, which frees 2.16 eV. The atoms then move, by 3.5 amu^½ Å in mass-weighted distance, and give 0.56 eV to phonons, so the emission peaks at 1.60 eV. Of that relaxation, 0.20 eV is the correction for the cell's size, mostly for the ions' polarisation beyond it. The motion and its forces are only those within the cell. By the forces that set off that motion, the phonons' mean energy is 45 meV. That makes the band 0.37 eV wide at half its height in the cold, and 0.45 eV at 300 K. The classical barrier to capture and the Huang–Rhys factor are too sensitive to the small forces that were left on the initial structure to be given. Any error in HSE06's gap passes into these energies. Stiff modes rule the phonons' mean energy, so a Huang–Rhys factor made from it would be a lower bound. In our tests in GaN, this method's emission peaks were 0.15 to 0.9 eV too low.", "The size correction reaches 1.8 eV, so the energy at a charge of +3 is less sure. The charges +2 and 0 are stable by 0.07 eV at most, which is within this method's error, so they may not all be stable. Its structure at a charge of −3 isn't described here, and may differ by bonds that are broken or made. Each charge's spin was chosen at a k-point that splits degenerate levels, and in PBEsol unless another came close there, so a higher one may be the true one. Only its likeliest places were calculated, so a lower one may have been missed. Only the nearest neighbours are listed, so longer bonds may be left out. HSE06 often makes so wide a gap too narrow, by a few tenths of an eV or, in the widest, by over 2 eV, so levels may lie further from one edge or both than is given, and one just inside the true gap may be missed. The edges' error also passes into the formation energies of charged states, and of those with a shallow or localised carrier.", "At some charges this defect may be lower with a carrier that traps itself beside it, since such a trap wasn't sought at every charge. So the values that this is likeliest to change aren't given, and the others are for the structures that were found."]}, "run_times": {"this_property": ["Our DFT code, r²SCAN single point, 9 runs: from 5 s (4 atoms, 196 k-points) to 64 s (65 atoms, 1 k-point, spin-polarised, charged cell) on 4 vCPUs, summing to 4.8 min.", "Our DFT code, HSE06 single point with band energies, 2 runs (4 atoms, 196 k-points): 13 s (bands at 1 k-point) and 21 s (bands at 2 k-points) on 16 vCPUs (AMD EPYC).", "Our DFT code, r²SCAN single point with band energies (4 atoms, 432 k-points, bands at 4 k-points): 6 s on 4 vCPUs (AMD EPYC).", "Our DFT code, r²SCAN DFPT Γ-point phonons, permittivity and Born charges with their ground state (4 atoms, 196 k-points, further k-points of its own for the field's response): 20 s on 4 vCPUs (AMD EPYC).", "pydefect, finite-size charge corrections, 25 runs: 2 to 4 s each on 4 vCPUs, summing to 72 s.", "Its runs, timed or not, include those on the perfect crystal, and any on an element, but not those behind its hull of competing phases."]}}